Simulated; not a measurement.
{"step": "Al(CH3)F2* → Al(CH3)F* + F*", "face": "Rh(100)", "about": "Part of a network of reactions for the thermal atomic layer deposition of Rh on itself. The slab was cut from the crystal at rev-vdW-DF2's lattice (a = 3.811 Å), and is 7.6 Å thick, with its lowest 60% of atoms held. In rev-vdW-DF2 its surface energy is 14% above that of the lowest face that was tried, (111). In rev-vdW-DF2's tests of this slab with Cl, CO and an adatom, a finer k-mesh than the energies' moved an energy of adsorption by up to 0.01 eV (0.6%), a wider cell (where the site was the same) by 0.007 eV (0.4%), and more held layers by 0.02 eV (1.1%), where the percentages are of those energies' mean size.", "method": "Plane-wave PAW DFT in our DFT code. rev-vdW-DF2 made the structures and vibrations, from starts that learned potentials proposed, and r²SCAN+rVV10, optB88-vdW and RPBE are single points on those structures. optB88-vdW is close kin to rev-vdW-DF2, so their agreement shows little, and RPBE has no dispersion, so it binds large fragments too weakly. A star marks what is adsorbed. Each fragment is alone in its cell on a clean face, where a film that grows is crowded and rough. Energies are electronic, with no zero-point energy unless they say so. The slab is Rh80, with its lowest 48 atoms held, in a cell of 1.16 nm² by 25 Å, with a dipole correction. Its k-mesh is 2×2 shifted for structures and 3×3 for energies, which are extrapolated from a Gaussian smearing of 0.2 eV. Each energy had a search for lower electronic states. rev-vdW-DF2's also tested for a magnet, and the other methods have spin only where it found one. Wavenumbers are with the slab held still, so by the reduced mass the stretch of a bond to one of its atoms is too low, by up to about half where that atom is much the lighter. Reactants and products are each at their lowest found, and apart, from runs that aren't among those timed here. Free molecules and solids were relaxed in rev-vdW-DF2 too, in cells and meshes of their own, and each method has one cutoff for them and the slab. Atoms count as bonded within 1.22 times the sum of their covalent radii plus 0.1 Å, and hollows of different stacking aren't told apart.", "search": "The learned potential PET-MAD began 18 scans and 40 guesses with the bonds half made, and refined the lowest, which it also tried at 24 other places. Another learned potential climbed from 32 copies of the lowest tops. DFT tried 3 of the lowest paths, and a lower one may exist. Moves between sites and conformers are taken to be faster than the step. One calculator jumped between all these structures, which is the likely cause of any warning on its trajectory's energy.", "known_errors": ["Against 15 barriers of small molecules on Ru, Rh, Ir and NiAl, derived from measurements (three are those of functionals that match molecular beams, one of them RPBE), the mean absolute error was 0.41 eV (46% of the mean size) in rev-vdW-DF2, 0.50 (55%) in r²SCAN+rVV10, 0.35 (39%) in optB88-vdW and 0.16 (18%) in RPBE. On average rev-vdW-DF2 put the 7 from the gas 0.56 eV (77%) too low, the 5 splittings on the surface 0.29 eV (31%) too low and the 3 recombinations 0.28 eV (22%) too high. In rev-vdW-DF2, 29 differences between them of over 0.2 eV (0.87 on average) were 58% off, and 86% had the right sign. So rev-vdW-DF2 missed our pass mark (0.2 eV and 25%, with differences under 50% off and 85% right in sign). RPBE met it. Trends between faces are barely tested. No measured case had a halogen, a precursor or a large ligand, or was on Mo or a silicide.", "In all 26 whole reactions that were checked against tabulated enthalpies (of metal halides, carbonyls and RuO₄), all four methods put the way from the gaseous precursor to the film too far uphill, by a mean 1.6 to 1.9 eV a molecule (47% to 57% of the mean size). Their spread doesn't show this error, and how it's shared among the steps is unknown.", "A random 162 steps were searched again on PET-MAD alone, about three times as hard and from another seed. In rev-vdW-DF2 its top was over 0.1 eV lower (about 14% of a typical barrier) in 24, and that much higher in 11. Only 10 of the lower ones were converged saddles that lead to the products, and those were at most 0.5 eV lower.", "As a test of the program alone, VASP made r²SCAN+rVV10 single points on the same structures for 1099 steps of smaller fragments without spin. Its barriers differed from our DFT code's by a mean 0.004 eV (0.6% of their mean size), and by at most 0.03."], "outcome": "The top is a saddle that was converged on DFT's forces, with a negative curvature along its mode. DFT relaxations from its two sides gave the structures before and after it. Those could stop at 0.05 eV/Å, so either may be a shelf and no true minimum.", "top_above_the_reactants_eV": {"rev-vdW-DF2": 0.85, "r²SCAN+rVV10": 0.84, "optB88-vdW": 0.9, "RPBE": 0.91, "range": "0.07 eV, 8% of their mean size (0.06 eV without RPBE)"}, "top_above_the_free_molecule_eV": {"rev-vdW-DF2": -0.38, "r²SCAN+rVV10": -0.78, "optB88-vdW": -0.41, "RPBE": 0.44, "range": "1.22 eV, 243% of their mean size (0.40 eV without RPBE)", "signs": "differ, but only by RPBE's"}, "reaction_energy_eV": {"rev-vdW-DF2": 0.47, "r²SCAN+rVV10": 0.32, "optB88-vdW": 0.66, "RPBE": 0.8, "range": "0.48 eV, 85% of their mean size (0.34 eV without RPBE)", "signs": "agree"}, "rates": {"about": "By transition-state theory, at kT/h over the highest in free energy of the top and the two sides, with no tunnelling, diffusion or count of equivalent paths. Where two fragments meet, a constant is per site, and is to be multiplied by both coverages. The adsorbate's atoms vibrate harmonically on a rigid slab, with imaginary modes and those under 50 cm⁻¹ raised to that, which understates the entropy of what is loosely bound.", "°C": [200, 300, 400], "forward": {"rev-vdW-DF2_zero_point_change_to_the_top_eV": -0.03, "rev-vdW-DF2_prefactor_over_the_top_at_300_°C_per_s": "6.6e+12", "log10_rate_constant_per_s": {"rev-vdW-DF2": [4.0, 5.6, 6.7], "r²SCAN+rVV10": [4.1, 5.7, 6.8], "optB88-vdW": [3.6, 5.2, 6.4], "RPBE": [3.4, 5.1, 6.2], "range": [0.7, 0.6, 0.6], "range_without_RPBE": [0.5, 0.5, 0.4]}}, "backward": {"rev-vdW-DF2_zero_point_change_to_the_top_eV": 0.04, "rev-vdW-DF2_prefactor_over_the_top_at_300_°C_per_s": "2.7e+13", "log10_rate_constant_per_s": {"rev-vdW-DF2": [8.9, 9.7, 10.3], "r²SCAN+rVV10": [7.3, 8.4, 9.2], "optB88-vdW": [10.4, 11.0, 11.4], "RPBE": [11.8, 12.1, 12.3], "range": [4.5, 3.7, 3.1], "range_without_RPBE": [3.1, 2.6, 2.2]}}, "from_the_gas": {"about": "Of an ideal gas that is trapped at every collision, and then either leaves or takes this step, on 15 sites a nm².", "collisions_per_site_and_s_at_10_Pa": [9000.0, 8200.0, 7600.0], "log10_chance_per_collision": {"rev-vdW-DF2": [-0.3, -0.6, -0.9], "r²SCAN+rVV10": [0.0, 0.0, 0.0], "optB88-vdW": [-0.1, -0.4, -0.7], "RPBE": [-8.7, -7.7, -7.0], "range": [8.7, 7.7, 7.0], "range_without_RPBE": [0.3, 0.6, 0.9]}}}, "in_rev-vdW-DF2": {"apart": {"Al(CH3)F2*": "Al to 3 Rh; F to 1 Rh (×2)", "Al(CH3)F*": "Al to 4 Rh; C to 2 Rh", "F*": "F to 2 Rh"}, "along_the_path": {"before": {"eV_against_the_top_on_the_structures_mesh": -0.8, "parting_Al1–F7_Å": 1.75, "bonded": "Al to 3 Rh; F to 1 Rh"}, "top": {"eV_against_the_top_on_the_structures_mesh": 0.0, "parting_Al1–F7_Å": 2.5, "bonded": "Al to 3 Rh; F to 1 Rh; F to 2 Rh"}, "after": {"eV_against_the_top_on_the_structures_mesh": -0.09, "parting_Al1–F7_Å": 3.22, "bonded": "Al to 4 Rh; F to 1 Rh; F to 2 Rh"}}, "at_the_top": {"bonds_to_the_slab_Å": {"Al1–Rh(s)": [2.48, 2.66, 3.05], "F6–Rh(s)": [2.35], "F7–Rh(s)": [2.13, 2.27]}, "own_bonds_Å": {"Al1–C2": 1.95, "C2–H3": 1.1, "C2–H4": 1.1, "C2–H5": 1.1, "Al1–F6": 1.73}, "bader_charge_e": 0.0, "bader_charges_e": {"Al1": 2.17, "C2": -0.7, "H3": 0.01, "H4": 0.01, "H5": 0.02, "F6": -0.84, "F7": -0.67}, "work_function_eV": {"clean": 5.37, "with_it": 5.44}, "d_band_centre_of_the_bonded_atoms_when_clean_eV": -1.69, "largest_move_of_a_slab_atom_Å": 0.07, "wavenumbers_cm-1": "159i 47 53 71 80 97 121 152 185 267 338 585 630 662 683 1152 1387 1398 2940 3020 3033", "structure_Å": "Al1 0.00 0.00 2.06; C2 -0.50 -0.91 3.72; H3 -1.30 -0.35 4.23; H4 -0.86 -1.93 3.52; H5 0.37 -0.96 4.38; F6 0.62 1.60 2.29; F7 2.38 -0.70 1.74; Rh(s) 1.20 1.95 0.05; Rh(s) 1.13 -0.84 0.02; Rh(s) -1.52 -0.78 0.02; Rh(s) 3.91 -0.80 0.06"}}, "notes": ["No barrier was sought between the gas and its adsorbed state."], "run_times": ["a search for a fragment's poses with the learned potential PET-MAD (87 atoms): 1,094 s on 16 vCPUs (Intel Xeon).", "a search for a step's saddles with the learned potential PET-MAD (87 atoms): 1,733 s on 16 vCPUs (AMD EPYC).", "rev-vdW-DF2 search for a saddle and its ends in our DFT code, with the learned potential PET-MAD choosing the steps (87 atoms): 2,454 s on 16 vCPUs (Intel Xeon).", "rev-vdW-DF2 relaxation of a slab in our DFT code (80 atoms): 67 s on 16 vCPUs (Intel Xeon).", "rev-vdW-DF2 single point on a slab in our DFT code, with a search for lower electronic states, 3 runs (80 to 87 atoms): 36 to 862 s each on 16 vCPUs (AMD EPYC, Intel Xeon).", "r²SCAN+rVV10 single point on a slab in our DFT code, with a search for lower electronic states, 2 runs (80 to 87 atoms): 157 to 501 s each on 16 vCPUs (AMD EPYC, Intel Xeon).", "optB88-vdW single point on a slab in our DFT code, with a search for lower electronic states, 2 runs (80 to 87 atoms): 129 to 317 s each on 16 vCPUs (Intel Xeon).", "RPBE single point on a slab in our DFT code, with a search for lower electronic states, 2 runs (80 to 87 atoms): 65 to 153 s each on 16 vCPUs (AMD EPYC, Intel Xeon).", "searches for saddles and their ends with a learned potential, and not DFT (87 atoms): 21 s on one shared H100.", "rev-vdW-DF2 force constants of an adsorbate by finite differences in our DFT code, 2 runs (87 atoms): 832 to 1,444 s each on 16 vCPUs (Intel Xeon)."]}